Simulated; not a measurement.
{"formula": "K3Ta2AsSe11", "space_group": "Cc", "property": "the gap, split-off energies, and Rashba and valley splittings of an insulator", "method": {"name": "a study of the band edges with spin–orbit coupling, starting from the crystal as relaxed in r²SCAN+rVV10", "program": "dft", "settings": {"functional": "r2SCAN"}, "run_in": "r²SCAN with spin–orbit coupling", "as_run": ["The DFT code calculated the crystal again in r²SCAN with spin–orbit coupling, self-consistently and with no atom moved."], "in_general": "The DFT code finds the band edges self-consistently with spin–orbit coupling, on the ground state's structure. A Rashba or other linear coefficient is half the slope at which the spins' branches part, from where time reversal joins them. In r²SCAN, split-off energies lie typically 5% under the measurements in Carrier and Wei (arXiv:cond-mat/0403409). One giant Rashba splitting matches Sakano's photoemission (arXiv:1205.3005). The gaps are too narrow. The DFT code gives the levels and spins. Our own scripts take their differences and slopes, and take the crystal field out of a split-off energy by Hopfield's model."}, "notes": ["The DFT code calculated the crystal again in r²SCAN with spin–orbit coupling, self-consistently and with no atom moved."], "structure": {"cell": {"a": 14.902, "b": 12.882, "c": 9.946, "beta": 100.61}, "sites": [["K", "4a", 0, 0.0674, 0], ["K", "4a", 0.1174, 0.417, 0.7547], ["K", "4a", 0.2431, 0.0751, 0.6626], ["Ta", "4a", 0.1988, 0.2286, 0.2728], ["Ta", "4a", 0.3832, 0.2921, 0.0878], ["As", "4a", 0.4604, 0.1495, 0.8173], ["Se", "4a", 0.0372, 0.1703, 0.6742], ["Se", "4a", 0.087, 0.3117, 0.0724], ["Se", "4a", 0.1174, 0.3497, 0.4268], ["Se", "4a", 0.1271, 0.076, 0.3299], ["Se", "4a", 0.2031, 0.2019, 0.0127], ["Se", "4a", 0.2986, 0.4656, 0.0264], ["Se", "4a", 0.3078, 0.4062, 0.2521], ["Se", "4a", 0.332, 0.248, 0.4838], ["Se", "4a", 0.3683, 0.1554, 0.2945], ["Se", "4a", 0.3915, 0.3159, 0.8284], ["Se", "4a", 0.395, 0.0922, 0.0123]], "relaxed_in": "r²SCAN+rVV10", "starting_structure": "a measured one from the Crystallography Open Database"}, "values": {"band_gap_with_spin–orbit_coupling_in_r²SCAN_in_eV": 1.42, "split-off_energy_of_the_valence_edge_in_r²SCAN_in_eV": null, "spin_splitting_at_the_valence_edge_in_r²SCAN_in_meV": 31, "linear_coefficient_of_the_valence_edge's_spin_splitting_in_r²SCAN_in_eV_Å": null, "share_of_Rashba's_pattern_in_the_valence_edge's_spins_in_r²SCAN_in_%": null, "share_of_the_valence_edge's_spins_on_one_axis_in_r²SCAN_in_%": null, "overall_share_of_the_valence_edge's_spins_on_one_axis_in_r²SCAN_in_%": null, "split-off_energy_of_the_conduction_edge_in_r²SCAN_in_eV": null, "spin_splitting_at_the_conduction_edge_in_r²SCAN_in_meV": 4, "linear_coefficient_of_the_conduction_edge's_spin_splitting_in_r²SCAN_in_eV_Å": null, "share_of_Rashba's_pattern_in_the_conduction_edge's_spins_in_r²SCAN_in_%": null, "share_of_the_conduction_edge's_spins_on_one_axis_in_r²SCAN_in_%": null, "overall_share_of_the_conduction_edge's_spins_on_one_axis_in_r²SCAN_in_%": null, "valley_splitting_of_the_valence_edge_in_r²SCAN_in_meV": 0}, "notes_on_the_results": {"notes": ["Band gap with the coupling: 1.42 eV, indirect, from a point near k = (0.42, 0, 0.37) to a point near k = (0.83, 0, −0.58), against 1.46 eV without it. At the conduction edge's k-point the direct gap is only 62 meV wider. Here k is in the reciprocal axes of the conventional cell.", "Without the coupling, neither edge is a threefold level that lies clear of the other bands, so no split-off energy is given.", "Spins at the valence edge: the band's two branches lie 31 meV apart. The edge lies 0.182 Å⁻¹ from the zone-boundary point k = (0, 0, 0.5), where time reversal makes them meet, and 71 meV higher than the band there. That is more than the splitting, so the edge has been moved by something else, and no linear coefficient describes it. Close to that point the band's branches part by 2αk, with α of 0.27 eV Å roughly along [1 0 −3], 0.15 along [3 0 2], and next to nothing at right angles to both, which doesn't count as the edge's.", "Spins at the conduction edge: the band's two branches lie 4.2 meV apart. The edge lies 0.097 Å⁻¹ from the zone-boundary point k = (1, 0, −0.5), where time reversal makes them meet, and 22 meV lower than the band there. That is more than the splitting, so the edge has been moved by something else, and no linear coefficient describes it."]}, "run_times": {"this_calculation": ["r²SCAN single point (34 atoms, 12 k-points): 39 s on 4 vCPUs (Intel Xeon).", "r²SCAN single point (34 atoms, 45 k-points): 57 s on 16 vCPUs (Intel Xeon).", "r²SCAN single point with band energies, 3 runs (34 atoms, 12 k-points): from 53 s (bands at 54 k-points) to 2.4 min (bands at 67 k-points) on 16 vCPUs, summing to 5.1 min.", "r²SCAN+SOC single point with band energies (34 atoms, 12 k-points, with a search for the band edges over many further k-points): 4.8 min on 16 vCPUs (AMD EPYC).", "Together these used 2.9 vCPU-hours."]}}